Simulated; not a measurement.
{"formula": "LiLa4PdO8", "space_group": "Cmmm", "property": "band gap", "method": {"name": "HSE06, without phonons or spin–orbit coupling", "program": "dft", "known_error": "In our one test on a magnet of a 4d or 5d metal HSE06's gap was about 2 eV wider than the measured one, and in 44 magnetic insulators of 3d metals it missed by 0.7 eV on average."}, "notes": ["Whether the gap is direct is judged in the zone of the magnetic cell, which is twice as large as the crystal's primitive cell and folds its bands.", "The remaining notes are on the crystal's structure and ground state.", "r²SCAN can choose the wrong magnetic order, or give one to a crystal that really has none."], "caution": "Some of these results are doubtful; see the notes after them.", "values": {"band_gap_eV": 1.24, "gap_type": "direct", "least_direct_gap_eV": 1.24, "sizes_of_the_largest_moments_within_atomic_spheres_μB": {"Pd": 0.47}}, "structure": {"cell": {"a": 5.707, "b": 12.537, "c": 5.708}, "sites": [["Li", "2a", 0, 0, 0], ["La", "4i", 0, 0.3518, 0], ["La", "4j", 0, 0.1491, 0.5], ["Pd", "2c", 0.5, 0, 0.5], ["O", "8m", 0.25, 0.25, 0.2488], ["O", "8o", 0.2536, 0, 0.2538]], "relaxed_in": "r²SCAN", "starting_structure": "a guess, made by putting other elements into another crystal's structure, and relaxing or resizing it with learned potentials"}, "ground_state": {"method": "r²SCAN", "program": "dft", "energy_above_hull_meV_per_atom": 13, "band_gap_eV": 0.22, "magnetic_order": "antiferromagnetic"}, "notes_on_the_results": {"notes": ["HSE06 can hold up moments and open a false gap in a compound of a 4d or 5d metal that is really a metal, as many ruthenates and molybdates are."]}, "run_times": {"this_property": ["HSE06 single point with band energies, 2 runs (28 atoms, 18 k-points, spin-polarised): 33 s (bands at 7 k-points) and 70 s (bands at 5 k-points) on 16 vCPUs."]}}